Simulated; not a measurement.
{"formula": "GdBi2O4Cl", "space_group": "P4/mmm", "property": "pair of antisites", "of": {"defect": "Bi and Gd on each other's sites", "charge": 0}, "method": {"name": "r²SCAN supercell, relaxed in a fixed cell", "program": "dft", "known_error": "It wasn't checked against measurement; in our tests larger cells changed it by up to 0.52 eV, and may change it by more where the two atoms aren't neighbours or leave their sites."}, "notes": ["Two nearby atoms of unlike elements, from among Bi and Gd, were exchanged in an antiferromagnetic supercell of 80 atoms that repeats every 12.3 Å, and all atoms were relaxed in the fixed cell.", "Only the neutral defect was calculated, though in a crystal with a gap a charged one may cost less.", "The values leave out spin–orbit coupling.", "The remaining notes are on the crystal's structure and ground state.", "The gap in r²SCAN is typically 20 to 30% too narrow, by our tests.", "With spin–orbit coupling a gap in r²SCAN is usually too narrow, so it needn't be nearer the real one than the gap without.", "r²SCAN can choose the wrong magnetic order, or give one to a crystal that really has none."], "values": {"energy_to_exchange_two_nearby_atoms_eV": 1.17}, "structure": {"cell": {"a": 3.885, "c": 9.02}, "sites": [["Gd", "1a", 0, 0, 0], ["Bi", "2h", 0.5, 0.5, 0.2787], ["O", "4i", 0, 0.5, 0.157], ["Cl", "1b", 0, 0, 0.5]], "relaxed_in": "r²SCAN", "starting_structure": "a measured one from the Crystallography Open Database"}, "ground_state": {"method": "r²SCAN", "program": "dft", "energy_above_hull_meV_per_atom": 0, "magnetic_order": "antiferromagnetic"}, "notes_on_the_results": {"notes": ["The pair is Bi–Gd (3.72 Å), whose exchange takes 1.17 eV.", "The mean distance to the atoms that were nearest to each site goes from 2.23 to 2.28 Å with Gd on Bi's site (4 O) and from 2.40 to 2.45 Å with Bi on Gd's site (8 O).", "The exchanged atoms' moments: Gd +6.9 μB, against +6.9 on its own site. Each is counted in a sphere whose size follows the atom's shortest bond, so part of a change can come from that. The crystal's gap in r²SCAN is 1.79 eV, and the swap leaves no level deep in it, and no free electrons or holes. Its filled levels lie up to about 0.2 eV above the valence band.", "A learned potential (PET-OMat) gave DFT its first guess, and found no other low minimum by pushing the atoms around this pair, leaving aside any in which it goes back."]}, "run_times": {"this_property": ["The learned potential PET-OMat, relaxations of a supercell with an antisite pair (80 atoms, 1 defect position): 49 s on 16 vCPUs (AMD EPYC).", "r²SCAN relaxation in a fixed cell, 2 runs (80 atoms, 9 k-points, spin-polarised, 5 steps): 81 s to 2.4 min each on 16 vCPUs (AMD EPYC).", "r²SCAN single point, 2 runs (80 atoms, spin-polarised): 84 s (9 k-points) and 2.0 min (16 k-points) on 16 vCPUs (AMD EPYC).", "r²SCAN single point, 2 runs (16 atoms, spin-polarised): 15 s (45 k-points) and 18 s (80 k-points) on 4 vCPUs (AMD EPYC).", "Together these used 2.2 vCPU-hours.", "Its runs, timed or not, include those on the perfect crystal."]}}